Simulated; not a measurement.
{"formula": "Y2Sc6Zr", "space_group": "P6/mmm", "property": "altermagnetism and spin splitting", "method": {"name": "r²SCAN", "program": "dft", "known_error": "Its classing of a given order agreed with a second analysis for all 137 antiferromagnets in our tests, so it is as sure as the calculated order and structure."}, "caution": "The crystal's structure or ground state is in some doubt; see the notes after the results.", "structure": {"cell": {"a": 9.14, "c": 3.25}, "sites": [["Y", "2c", "1/3", "2/3", 0], ["Sc", "6k", 0.3241, 0, 0.5], ["Zr", "1a", 0, 0, 0]], "relaxed_in": "r²SCAN", "starting_structure": "a calculated one from the Alexandria database"}, "values": {"is_altermagnet": false, "largest_spin_moment_within_a_sphere_μB": 0.16}, "ground_state": {"method": "r²SCAN", "program": "dft", "energy_above_hull_meV_per_atom": 91, "magnetic_order": "antiferromagnetic", "kind_of_order_is_decided_in_this_method": false}, "notes_on_the_results": {"notes": ["In the calculated order, spins are opposed in 1/3 of the Sc–Sc pairs at 2.96 Å and in 1/3 at 3.22 Å. The real crystal's pattern can be another.", "It isn't an altermagnet, since a translation takes one spin's atoms to the other's, which makes the two spins' bands the same at every k-point. None of the orders that were searched is one.", "The remaining notes are on the crystal's structure and ground state.", "The magnetic order is undecided, since the lowest states are too close to rank with confidence. DFT often gives a metal weak moments that the real one lacks, so this one's may not be real.", "In its magnetic order, a distortion strains the crystal by up to 0.7%, which is averaged out in the structure that is given."]}}